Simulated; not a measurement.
{"formula": "PbMn(SO4)2", "space_group": "P4_32_12", "property": "effective masses", "method": {"name": "r²SCAN+U without spin–orbit coupling or phonons, as the bare bands' conductivity masses, averaged over each edge's carriers at 300 K", "program": "The DFT code and BoltzTraP2 26.3.1"}, "notes": ["A carrier's mass is the harmonic mean over directions.", "The distance to the next band is the least at one k-point, among the states within 0.1 eV of the edge.", "Spin–orbit coupling on its heavy atoms can change the masses markedly.", "The moments are held in their order, which a real crystal may have lost at 300 K. Another order, even of nearly the same energy, can halve or double a heavy mass.", "Values are capped at 50 mₑ. A heavier mass is only rough, and the interpolation's noise can make it far too light.", "These masses can depend strongly on the U, and with the same U two codes differed by a quarter in one of our tests. Real carriers in such a crystal may hop as small polarons, which are left out.", "The remaining notes are on the crystal's structure and ground state.", "In our tests on oxides of divalent Mn or Ni, the gap in r²SCAN with a U was mostly too narrow, by up to 1.8 eV.", "With spin–orbit coupling a gap in r²SCAN+U is usually too narrow, so it needn't be nearer the real one than the gap without.", "r²SCAN+U can choose the wrong magnetic order, or give one to a crystal that really has none."], "caution": "Some of these results are doubtful; see the notes after them.", "values": {"electron_mass_mₑ": 3.8, "electron_masses_by_direction_mₑ": {"in the ab plane": 3.1, "along c": 6.8}, "electron_density_of_states_mass_mₑ": 6.8, "effective_density_of_conduction_states_at_300_K_per_cm3": 4.4e+20, "distance_to_the_next_conduction_band_of_its_spin_eV": 0.0, "hole_mass_mₑ": 4.5, "hole_masses_by_direction_mₑ": {"in the ab plane": "over 50", "along c": 1.6}, "hole_density_of_states_mass_mₑ": 12, "effective_density_of_valence_states_at_300_K_per_cm3": 1e+21, "distance_to_the_next_valence_band_of_its_spin_eV": 0.0}, "structure": {"cell": {"a": 6.774, "c": 13.818}, "sites": [["Pb", "4a", 0.2492, 0.2492, 0], ["Mn", "4a", 0.6659, 0.6659, 0], ["S", "8b", 0.1744, 0.7543, 0.0073], ["O", "8b", 0.0099, 0.3599, 0.4953], ["O", "8b", 0.1107, 0.1597, 0.2644], ["O", "8b", 0.115, 0.7905, 0.5767], ["O", "8b", 0.1212, 0.8295, 0.4049]], "relaxed_in": "r²SCAN+U (U = 1.7 eV on Mn)", "starting_structure": "a measured one from the Crystallography Open Database"}, "ground_state": {"method": "r²SCAN+U", "program": "dft", "energy_above_hull_meV_per_atom": 0, "magnetic_order": "antiferromagnetic"}, "notes_on_the_results": {"notes": ["Two bands of one spin meet at the conduction bottom, to within 5 meV.", "Holes: 98 mₑ in the ab plane and 1.55 along c, with a harmonic mean of 4.51. Their density-of-states mass, with all bands and valleys, is 11.7 mₑ. At the edge's own wavevector, the next band of its spin lies 0.02 eV lower. Among the states within 0.1 eV of the edge, that vertical distance falls to zero.", "The magnetic cell is twice as large as the crystal's primitive cell. That folds the bands, so the next band can be the same one, brought from another wavevector.", "The remaining notes are on the crystal's structure and ground state.", "The ground state's band edges weren't searched for again with spin–orbit coupling, so its gap with that may be too wide."], "on_the_method": {"known_error": "We have no test on magnets or on bands as narrow as its electrons' and holes', whose masses depend strongly on the functional and the U, and whose real carriers often hop as small polarons."}}, "run_times": {"this_property": ["r²SCAN+U single point with band energies, 12 runs (96 atoms, 32 k-points, spin-polarised): from 62 s (bands at 1 k-point) to 12 min (bands at 104 k-points) on 16 vCPUs (AMD EPYC), summing to 1.8 h.", "BoltzTraP2, band interpolation and Boltzmann transport (96 atoms, 32 bands, 385 irreducible k-points): 6 s on 4 vCPUs (AMD EPYC).", "Together these used 29 vCPU-hours."]}}